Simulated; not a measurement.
{"formula": "Pd14CuTe", "space_group": "Amm2", "property": "relaxed structure and formation energy", "method": {"name": "r²SCAN", "program": "dft", "known_error": "On alloys and other crystals with few anions or none in our tests, it missed measured formation enthalpies by 0.05 eV per atom and volumes by 1.5% on average. Its competing phases and elements may have used any of our builds. Put on one zero, their energies agreed within 0.13 meV per atom in nine of ten, but about one magnetic run in fifty ended in another state."}, "notes": ["A learned potential took the relaxation's first steps, and DFT finished it. No distortion of lower symmetry was looked for, except any that an order of spins or orbitals brings, so the crystal may be unstable against one.", "The values with spin–orbit coupling rest on a further run, with no atom moved and the spins started along c. All the others leave it out.", "The hull is built from a list of measured and predicted phases of these elements, in the same method. Most of those were relaxed by a learned potential and then loosely by DFT, which in a few left the potential's cell as it was.", "In our tests the cohesive energies of 22 transition metals missed by 0.4 eV per atom on average, and a compound carries its elements' errors in proportion.", "The states at the Fermi level are averaged over about 0.1 eV.", "A label such as Pd1 counts that element's sites, in the structure's order.", "The formation energy is relative to fcc Pd (ferromagnetic in r²SCAN, unlike the real metal; the moments lower that metal by about 10 meV per Pd atom), fcc Cu and trigonal Te.", "Our list of phases has no other structure of this formula, so none was compared."], "caution": "Some of these results are doubtful; see the notes after them.", "values": {"formation_energy_eV_per_atom": -0.058, "energy_above_hull_meV_per_atom": 35, "cohesive_energy_eV_per_atom": 4.03, "band_gap_eV": 0.0, "states_at_fermi_level_per_eV_per_atom": 1.15, "unenhanced_sommerfeld_coefficient_mJ_per_K2_per_mol_of_atoms": 2.72, "density_g_per_cm3": 11.52, "volume_Å3_per_atom": 15.14, "magnetic_order": "ferromagnetic", "kind_of_order_is_decided_in_this_method": false, "net_moment_μB_per_formula_unit": 2.57, "formation_energy_with_spin_orbit_eV_per_atom": -0.056, "band_gap_with_spin_orbit_eV": 0.0, "states_at_fermi_level_with_spin_orbit_per_eV_per_atom": 1.19, "dimensions_of_bonding": 3, "is_polar": true, "nearest_neighbours_Å": {"Pd–Cu": 2.7, "Pd–Te": 2.7, "Pd–Pd": 2.72}, "neighbours": {"Pd1, Pd2 and Pd5": "12 Pd at 2.72 to 2.85 Å [anticuboctahedron]", "Pd3": "11 Pd at 2.72 to 2.82 Å and 1 Te at 2.92 Å", "Pd4": "11 Pd at 2.73 to 2.82 Å and 1 Cu at 2.83 Å [cuboctahedron]", "Pd6": "2 Cu at 2.71 and 2.80 Å, 2 Te at 2.72 and 2.79 Å and 8 Pd at 2.75 to 2.85 Å", "Pd7": "1 Te at 2.70 Å, 1 Cu at 2.70 Å and 10 Pd at 2.73 to 2.85 Å", "Cu": "10 Pd at 2.70 to 2.83 Å and 2 Te at 2.82 Å", "Te": "10 Pd at 2.70 to 2.92 Å and 2 Cu at 2.82 Å [TePd₁₀Cu₂ anticuboctahedron]"}, "lowest_mixture_of_other_formulas": [{"formula": "Pd", "share_of_atoms": 0.5}, {"formula": "Pd5Te", "space_group": "C2/m", "share_of_atoms": 0.375, "formation_energy_eV_per_atom": -0.208, "structure_is_by_analogy": true}, {"formula": "PdCu", "space_group": "Pm-3m", "share_of_atoms": 0.125, "formation_energy_eV_per_atom": -0.124, "structure_is_from": "the Materials Project"}], "energy_above_that_mixture_meV_per_atom": 35}, "structure": {"cell": {"a": 9.067, "b": 5.647, "c": 9.466}, "sites": [["Pd", "2a", 0, 0, 0], ["Pd", "2a", 0, 0, 0.4971], ["Pd", "4c", 0.2435, 0, 0.6733], ["Pd", "4c", 0.2497, 0, 0.1773], ["Pd", "4d", 0, 0.2493, 0.25], ["Pd", "4e", 0.5, 0.2476, 0.6128], ["Pd", "8f", 0.2565, 0.2487, 0.4248], ["Cu", "2b", 0.5, 0, 0.3564], ["Te", "2b", 0.5, 0, 0.8598]], "relaxed_in": "r²SCAN", "before_relaxation": {"source": "a calculated one from the Alexandria database", "space_group": "Amm2", "cell": {"a": 9.177, "b": 5.696, "c": 9.58}, "sites": [["Pd", "2a", 0, 0, 0], ["Pd", "2a", 0, 0, 0.497], ["Pd", "4c", 0.2443, 0, 0.6724], ["Pd", "4c", 0.2501, 0, 0.1763], ["Pd", "4d", 0, 0.2496, 0.25], ["Pd", "4e", 0.5, 0.2478, 0.6104], ["Pd", "8f", 0.2563, 0.2489, 0.424], ["Cu", "2b", 0.5, 0, 0.3543], ["Te", "2b", 0.5, 0, 0.8576]]}}, "notes_on_the_results": {"notes": ["The relaxed crystal is itself among the listed phases, one from Alexandria.", "The magnetic order is undecided, since the lowest states are too close to rank with confidence. DFT often gives a metal weak moments that the real one lacks, so this one's may not be real."]}, "run_times": {"relaxation_and_ground_state": ["The learned potential PET-MAD, first guess at the structure, which DFT may not use (16 atoms): 17 s on 4 vCPUs (Intel Xeon).", "r²SCAN single point, 34 runs: from 17 s (16 atoms, 144 k-points, light settings) to 6.9 min (16 atoms, 960 k-points, spin-polarised) on 4 vCPUs, summing to 83 min.", "r²SCAN single point, 10 runs (16 atoms, spin-polarised): from 18 s (144 k-points, light settings) to 4.0 min (1,008 k-points) on 16 vCPUs, summing to 8.2 min.", "r²SCAN single point (32 atoms, 480 k-points, spin-polarised): 13 s on one H100 GPU.", "r²SCAN relaxation (16 atoms, 180 k-points, spin-polarised, 5 steps): 49 s on 16 vCPUs (AMD EPYC).", "r²SCAN relaxation (16 atoms, 960 k-points, 6 steps): 8 s on one H100 GPU.", "r²SCAN single point, 12 runs (spin-polarised, light settings): from 2.8 min (16 atoms, 144 k-points) to 15 min (32 atoms, 64 k-points) on 4 vCPUs, summing to 1.9 h.", "r²SCAN single point, 6 runs (spin-polarised, light settings): from 80 s to 3.7 min (both of those: 32 atoms, 64 k-points) on 16 vCPUs, summing to 15 min.", "r²SCAN single point with band energies (16 atoms, 960 k-points, bands at 154 k-points, spin-polarised): 2.2 min on 16 vCPUs (AMD EPYC).", "r²SCAN single point with density of states (16 atoms, 90 k-points, 720-point k-mesh for the density of states, spin-polarised): 48 s on 16 vCPUs (AMD EPYC).", "r²SCAN+SOC single point with density of states (16 atoms, 90 k-points, 720-point k-mesh for the density of states): 2.2 min on 16 vCPUs (AMD EPYC).", "Together these used 21 vCPU-hours and 21 s of an H100."]}}